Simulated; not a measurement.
{"step": "Si• + HCl → Si–Cl + H", "site": "a dangling bond on Si, backed by two Si and one O", "place": "0.4 Å into the Si from interface 1, the upper (001) face of Si under HfO₂", "stack": "HfO₂ on Si(001)", "series": ["a molecule that passivates one dangling bond and frees an H atom (at H113, a dangling bond on Si, backed by two Si and one O) in a stack of HfO₂ on Si(001), by the molecule", "the step X• + HCl → X–Cl + H (X is the site's own atom), at the dangling bonds in a stack of HfO₂ on Si(001)"], "model": "The clean cell has 237 atoms and is 10.9 × 10.9 Å in the plane. It repeats 17 Å of Si and 14 Å of amorphous HfO₂, with no vacuum. The cell is a periodic stack of 17 Å of Si(001), at its own r²SCAN lattice in the plane, and 14 Å of amorphous HfO₂, of about 10.0 g/cm³. The channel's two faces have 24 Si–O and 4 Si–H bonds, and 2 Si–Si between their own atoms. The film has just enough oxygen to close every shell. The learned potentials NEP89 and PET-MAD melted the film and cooled it over about 160 ps, with restraints that kept the faces' chosen bonds, the layers and a small dipole, and kept it from crystallising. It was chosen from several such quenches for a clean gap and a weak field in the channel, in r²SCAN. r²SCAN made and undid 24 defects in it, to let it settle, and relaxed its atoms and its period. A real interface has many local structures, and this is only one model.", "method": "Plane-wave PAW DFT in our DFT code, with waves that fade out about a cutoff of 510 eV and end at 561, the one k-point (¼, ¼, ¼) and 0.01 eV of Gaussian smearing. A model of springs sketched routes for this step, with its possible partners and the sides from which they meet. PET-MAD and another learned potential followed those, and proposed 5 routes. The meta-GGA r²SCAN took a single point at each one's top, and relaxed the ends of each, with all atoms free in a fixed lattice. It ran a climbing-image nudged elastic band of five inner images on 1 of them. The screened hybrid HSE06 then relaxed that route's ends and band again. The values in the double range-separated hybrid HISS and the long-range corrected hybrid LC-ωPBE are single points on HSE06's structures. The values in r²SCAN+rVV10 and the GGA RPBE are single points on r²SCAN's structures. The periodic images of each stage's fitted dipole are removed by this study's own model of layered dielectrics. Every functional's start, top and end were solved with a search for lower electronic states. This is one step at one site of one model, and another mechanism can be lower. The energies have no vibrations, tunnelling or temperature.", "known_errors": "Against 10 measured activation energies of H₂'s reaction with dangling bonds and of the H's loss, with zero-point terms, HSE06 was 0.35 eV off on average (16% of their size). That missed our marks, but beat predicting no change between like cases. The others' mean misses were: HISS 0.36 eV (17%), r²SCAN 0.39 eV (18%). At the Si and Ge of a channel, its barriers counted from H₂ in the gas were on average 0.33 eV too low (21%), and its energies to free an H atom 0.48 eV too high (18%). Some of the measured barriers count from H₂ dissolved in the oxide, which could move that first error by 0.1 eV (6%) either way. Those are all in Si, SiGe, SiC or SiO₂, and no other material's, passivant's or step's energy was checked. In 162 cases drawn at random, a wider search from another seed found a top over 0.1 eV lower in r²SCAN for 11, by up to 1.05 eV (65% of its barrier). In 124 cases, VASP's r²SCAN barrier on the same structures differed by 0.01 eV on average (0.9%). A site alone was relaxed once from the clean stack's structure, with no search for lower forms. ", "notes": ["In HSE06 and r²SCAN the H that is given off ends bonded to Si93, and not as a free atom.", "In HSE06 the program warned that an end may lie above its minimum, which would make the barrier from it too low.", "In HSE06 the path from the end has to climb at least 1.64 eV out of a well past the top, which is more than its barrier. So no rate is given that way.", "In HSE06 the path passes a well of at least 1.64 eV, so it is more than one step, and only one of its tops was climbed.", "In HSE06 the path dips at least 1.64 eV under its start on that side of the top, so the barrier from that dip is higher.", "In HSE06 the path dips at least 0.24 eV under its end on that side of the top, so the barrier from that dip is higher.", "In r²SCAN the start reacted as it relaxed, so it was relaxed again with Si102–Cl238 held apart, at about a learned potential's distance. It is no minimum, and energies that count from it depend on that distance.", "In r²SCAN the program warned that the band's barrier is doubtful.", "In r²SCAN no point of the path is higher than its start, which stands for the top.", "In r²SCAN the path from the start has to climb at least 1.58 eV out of a well past the top, which is more than its barrier. So no rate is given that way.", "In r²SCAN the path passes a well of at least 1.58 eV, so it is more than one step, and only one of its tops was climbed.", "In r²SCAN the path dips at least 0.80 eV under its end on that side of the top, so the barrier from that dip is higher.", "In r²SCAN another route's end, with the products placed otherwise, lies 0.27 eV under this one's, so the barrier from there is that much higher.", "An H lies between its bonds at only one of HSE06's and r²SCAN's tops. So r²SCAN's zero-point terms may not suit the hybrids' barriers, and neither the hybrids' rates nor an isotope ratio is given."], "conventions": "The reaction energy is the end's less the start's. Each is this route's own local minimum, with the reactants or the products side by side, and their lowest form can lie well under it. Atoms keep their numbers in the clean stack, but for added ones and the site's own H, which follow those, and z runs across the layers. Each near atom is given in one periodic image, so a bond may cross the cell's edge. An IAO charge is an atom's charge in our DFT code's intrinsic atomic orbitals.", "bonds_in_HSE06": {"broken": ["Cl238–H239"], "formed": ["Si93–H239", "Si102–Cl238"]}, "barrier_eV": {"HSE06": 0.13, "HISS": 0.18, "LC-ωPBE": 0.26, "r²SCAN": 0.0, "r²SCAN+rVV10": 0.0, "RPBE": 0.0}, "reverse_barrier_eV": {"HSE06": 0.83, "HISS": 0.97, "LC-ωPBE": 1.11, "r²SCAN": 0.89, "r²SCAN+rVV10": 0.88, "RPBE": 0.67}, "reaction_energy_eV": {"HSE06": -0.69, "HISS": -0.79, "LC-ωPBE": -0.84, "r²SCAN": -0.89, "r²SCAN+rVV10": -0.88, "RPBE": -0.67}, "eV over the neutral dangling bond alone and HCl in the gas": {"start": {"HSE06": 1.09, "HISS": 1.16, "LC-ωPBE": 1.26, "r²SCAN": 0.99, "r²SCAN+rVV10": 0.67, "RPBE": 1.64}, "top": {"HSE06": 1.22, "HISS": 1.34, "LC-ωPBE": 1.52, "r²SCAN": 0.99, "r²SCAN+rVV10": 0.67, "RPBE": 1.64}, "end": {"HSE06": 0.4, "HISS": 0.37, "LC-ωPBE": 0.42, "r²SCAN": 0.1, "r²SCAN+rVV10": -0.21, "RPBE": 0.97}}, "eV over the neutral passivated site alone and a free H atom": {"start": {"HSE06": 0.34, "HISS": 0.53, "LC-ωPBE": 0.7, "r²SCAN": 0.36, "r²SCAN+rVV10": 0.29, "RPBE": 0.33}, "top": {"HSE06": 0.47, "HISS": 0.72, "LC-ωPBE": 0.96, "r²SCAN": 0.36, "r²SCAN+rVV10": 0.29, "RPBE": 0.33}, "end": {"HSE06": -0.35, "HISS": -0.25, "LC-ωPBE": -0.14, "r²SCAN": -0.53, "r²SCAN+rVV10": -0.59, "RPBE": -0.34}}, "reaction_energy_between_the_separated_parts_eV": {"HSE06": 0.75, "HISS": 0.62, "LC-ωPBE": 0.56, "r²SCAN": 0.63, "r²SCAN+rVV10": 0.38, "RPBE": 1.31}, "agreement_of_the_functionals": {"spread_of_the_barrier": "0.26 eV, where HSE06's barrier is 0.13 eV", "all_give_the_reaction_energy_one_sign": true}, "paths": {"HSE06": {"distance_along_it_angstrom": [0.0, 1.91, 3.43, 4.88, 6.93, 8.49, 10.31], "uncorrected_energy_eV": [0.0, -0.08, -1.64, -0.21, 0.14, -0.94, -0.69], "lengths_angstrom": {"Si93–H239": [2.78, 3.24, 3.81, 3.4, 3.54, 3.31, 1.59], "Si102–Cl238": [2.91, 3.26, 2.12, 2.87, 2.54, 2.07, 2.06], "Cl238–H239": [1.3, 1.38, 3.13, 1.35, 1.6, 2.76, 2.69]}}, "r²SCAN": {"distance_along_it_angstrom": [0.0, 1.32, 3.0, 4.32, 6.27, 7.91, 9.22], "uncorrected_energy_eV": [0.0, -0.07, -1.69, -0.51, -0.11, -0.98, -0.89], "lengths_angstrom": {"Si93–H239": [2.76, 2.98, 3.76, 3.4, 3.45, 2.63, 1.58], "Si102–Cl238": [2.58, 3.04, 2.14, 2.89, 2.53, 2.07, 2.07], "Cl238–H239": [1.3, 1.3, 3.02, 1.49, 1.53, 2.8, 2.68]}}}, "hydrogen's_vibrations_in_r²SCAN": {"moving_atoms_with_all_others_held": ["H239"], "harmonic_modes_per_cm": {"start": [310, 561, 2571], "top": [310, 561, 2571], "end": [454, 547, 1557]}, "zero_point_energy_to_add_eV": {"barrier": {"H": 0.0, "D": 0.0}, "reverse_barrier": {"H": 0.055, "D": 0.039}, "reaction_energy": {"H": -0.055, "D": -0.039}}}, "electrons_in_HSE06": {"gap of Si, eV": 1.13, "start": {"iao_charges": {"Cl238": -0.03, "H239": 0.22, "Si102": 0.56}, "hirshfeld_spins": {"Si102": 0.3, "Si85": 0.05, "O107": 0.05, "Si94": 0.05}, "localised orbitals over the valence edge of Si": [{"eV": 0.5, "spin": "up", "filling": 1.0, "largest_shares": {"Si102": 0.28, "Si85": 0.05, "Si74": 0.05, "Si94": 0.05}}]}, "top": {"iao_charges": {"Cl238": -0.2, "H239": 0.08, "Si102": 0.56}, "hirshfeld_spins": {"Si102": 0.42}, "localised orbitals over the valence edge of Si": [{"eV": 0.37, "spin": "up", "filling": 1.0, "largest_shares": {"Si102": 0.34, "Si94": 0.06, "Cl238": 0.06}}]}, "end": {"iao_charges": {"Cl238": -0.26, "H239": -0.04, "Si102": 0.81}, "hirshfeld_spins": {"H239": 0.19, "Si85": 0.18, "Si93": 0.13, "Si103": 0.1}, "localised orbitals over the valence edge of Si": [{"eV": 1.04, "spin": "down", "filling": 0.0, "largest_shares": {"H239": 0.18, "Si85": 0.15, "Si93": 0.09, "Si103": 0.08}}]}}, "ends_in_HSE06": {"start": [{"atom": "Cl238", "bonds_angstrom": {"H239": 1.298, "Hf146": 2.829}, "bond_angles_degrees": [102.3]}, {"atom": "H239", "bonds_angstrom": {"Cl238": 1.298}}, {"atom": "Si102", "bonds_angstrom": {"O107": 1.663, "Si94": 2.305, "Si93": 2.313}, "bond_angles_degrees": [116.5, 120.7, 121.9]}], "end": [{"atom": "Cl238", "bonds_angstrom": {"Si102": 2.063, "Hf146": 3.029}, "bond_angles_degrees": [166.9]}, {"atom": "H239", "bonds_angstrom": {"Si93": 1.585}}, {"atom": "Si102", "bonds_angstrom": {"O107": 1.652, "Cl238": 2.063, "Si94": 2.323, "Si93": 2.332}, "bond_angles_degrees": [98.0, 99.2, 110.9, 111.3, 116.4, 118.1]}]}, "near_atoms_in_HSE06_angstrom": {"start": {"H239": [-0.82, -0.78, 0.27], "Cl238": [-0.9, -1.71, 1.18], "Si96": [-0.04, 1.25, -1.27], "Si99": [1.78, 0.4, 0.05], "O110": [1.52, 0.04, 1.6], "Si88": [-1.52, -0.13, -2.53], "Si104": [-1.4, 2.84, -0.27], "Hf146": [0.66, -0.63, 3.28], "O195": [-0.88, 0.66, 3.2], "O115": [-2.51, 2.16, 0.65], "Si93": [-3.06, -1.43, -1.23], "Si102": [-2.24, -3.52, -0.66], "O114": [-3.81, 0.26, 1.8], "O227": [1.11, -2.66, 3.15], "Si103": [-4.42, -0.29, 0.39], "Si94": [-0.22, -4.25, -1.49], "O199": [-0.93, -1.69, 4.1], "Hf163": [-2.63, -0.56, 3.8], "Si95": [-2.84, 4.07, -1.57], "O108": [1.08, -5.08, 1.32], "O107": [-2.91, -4.42, 0.56], "Si85": [-4.31, -2.84, -2.66], "O139": [-1.39, -4.58, 3.2], "Si86": [-1.53, 5.37, -2.95], "Si101": [-4.01, 5.31, 0.02], "Si90": [5.31, -4.22, -1.17]}, "top, those over 0.1 Å from the start": {"H239": [0.0, 0.0, 0.0], "Cl238": [-0.58, -1.27, 0.77], "Si99": [1.92, 0.45, 0.11], "O110": [1.74, 0.19, 1.68], "Si93": [-2.98, -1.53, -1.13], "Si102": [-1.96, -3.29, 0.06], "Si94": [-0.31, -4.18, -1.39], "O199": [-0.96, -1.71, 3.97], "O107": [-2.96, -4.5, 0.6]}, "end, those over 0.1 Å from the start": {"H239": [-2.16, -0.46, -0.03], "Cl238": [-0.65, -2.34, 1.15], "O110": [1.44, -0.01, 1.57], "Si93": [-2.91, -1.34, -1.11], "Si102": [-1.9, -3.25, -0.22], "O227": [1.18, -2.63, 3.25]}}, "other_routes_in_r²SCAN": ["Its start relaxed to the end's bonds, or most of the way.", "Its start relaxed to the end's bonds, or most of the way.", "Its start relaxed to the end's bonds, or most of the way."], "run_times": ["r²SCAN relaxation in our DFT code (237 atoms): 120 s on 16 vCPUs (AMD EPYC).", "r²SCAN single point with a search for lower states in our DFT code, 5 runs (236 to 238 atoms): 243 to 1,209 s each on 16 vCPUs (AMD EPYC, Intel Xeon).", "sketches of the reaction's routes from a model of springs: 4 s on 2 vCPUs (AMD EPYC).", "searches for saddles and their ends with a learned potential, and not DFT (238 atoms): 52 s on one shared H100.", "r²SCAN single point in our DFT code, 5 runs (238 atoms): 116 to 329 s each on 16 vCPUs (AMD EPYC, Intel Xeon).", "r²SCAN relaxation of a reaction's end in our DFT code, 16 runs (236 to 238 atoms): 333 to 5,104 s each on 16 vCPUs (AMD EPYC, Intel Xeon).", "search of the reaction's routes with the learned potential PET-MAD (238 atoms): 705 s on 16 vCPUs (AMD EPYC).", "r²SCAN elastic band in our DFT code (238 atoms): 3,460 s on 32 vCPUs (AMD EPYC).", "HSE06 relaxation in our DFT code (237 atoms): 712 s on 16 vCPUs (AMD EPYC).", "HSE06 single point with a search for lower states in our DFT code, 5 runs (237 to 238 atoms): 1,014 to 1,660 s each on 32 vCPUs (AMD EPYC, Intel Xeon).", "HSE06 relaxation of a reaction's end in our DFT code, 2 runs (238 atoms): 934 to 1,277 s each on 32 vCPUs (AMD EPYC, AMD EPYC 9755).", "HSE06 elastic band in our DFT code (238 atoms): 714 s on one H100.", "HSE06 relaxation of a reaction's end in our DFT code (236 atoms): 29 s on one H200.", "HSE06 single point with a search for lower states in our DFT code (236 atoms): 47 s on one H200.", "HSE06 relaxation of a reaction's end in our DFT code (237 atoms): 647 s on 16 vCPUs (Intel Xeon).", "HISS single point with a search for lower states in our DFT code, 5 runs (237 to 238 atoms): 1,211 to 1,752 s each on 32 vCPUs (AMD EPYC, Intel Xeon).", "HISS single point with a search for lower states in our DFT code (236 atoms): 64 s on one H200.", "RPBE single point with a search for lower states in our DFT code, 5 runs (236 to 238 atoms): 174 to 485 s each on 16 vCPUs (AMD EPYC, Intel Xeon).", "r²SCAN+rVV10 single point with a search for lower states in our DFT code, 5 runs (236 to 238 atoms): 256 to 527 s each on 16 vCPUs (AMD EPYC, Intel Xeon).", "LC-ωPBE single point with a search for lower states in our DFT code, 4 runs (237 to 238 atoms): 3,261 to 8,104 s each on 32 vCPUs (AMD EPYC, Intel Xeon).", "LC-ωPBE single point with a search for lower states in our DFT code, 2 runs (236 to 237 atoms): 120 to 148 s each on one H200.", "r²SCAN displacements of hydrogen in our DFT code, 2 runs (238 atoms): 500 to 682 s each on 16 vCPUs (Intel Xeon, Intel Xeon 6975P-C)."]}